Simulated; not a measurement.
{"formula": "Ba2CdO2I2", "space_group": "C2/m", "property": "orbital make-up of the electronic states", "method": {"name": "r²SCAN+rVV10, with Löwdin's projections of the states", "program": "our DFT code", "known_error": "In our tests on 61 crystals, our DFT code and VASP agreed within 0.05 eV on a centre and 1 point on a share nine times in ten, but another choice of orbitals often changes a share by 10 to 60% of itself, and typically moves a centre by 0.1 eV, or by 0.3 for an early metal's d and 0.7 for a metal's p."}, "notes": ["Our DFT code projects the states on free atoms' orbitals, made orthogonal by Löwdin's method, and our own script averages over energy, so counts and shares are approximate.", "A shell's centre is the mean energy of the middle 80% of its filled states, over all its element's atoms, and its marks are the means around their 10% and 90% points. Its count includes its share of the bonds, so a formally empty shell has one too.", "What a shell has below the lowest energy that is counted, as in the 2s bands of N, O and F, is left out, so its count can be short.", "In our tests against measurement (in arXiv:1505.05245 and arXiv:2007.11150), r²SCAN put the d states of Zn and Cd 1.6 to 3.2 eV too high.", "Energies are from the valence-band top, and states are counted down to −12 eV, or −17 for Ba 5p and Cd 4d. A shell may have gaps between its marks, so its centre is a mean and needn't be a level. Weight in a distant band can pull a mark far out, and the centre too.", "The shares of the highest filled and the lowest empty state are means over any states that are degenerate with them. Those within 0.3 eV can differ, since a flatter band nearby can outweigh that state.", "The empty d shell of Ba is projected on for the shares, and not for the counts.", "The d shell of Ba is wide enough to take in part of the neighbours' states, so its weight in the filled states can be too high.", "These states are calculated without spin–orbit coupling, which would split Ba 5p and I 5p.", "The remaining notes are on the crystal's structure and ground state.", "The gap in r²SCAN+rVV10 is typically 20 to 30% too narrow, by our tests.", "With spin–orbit coupling a gap in r²SCAN+rVV10 is usually too narrow, so it needn't be nearer the real one than the gap without."], "caution": "Some of these results are doubtful; see the notes after them.", "structure": {"cell": {"a": 12.687, "b": 4.35, "c": 8.545, "beta": 123.1}, "sites": [["Ba", "4i", 0.2002, 0, 0.7778], ["Cd", "2a", 0, 0, 0], ["O", "4i", 0.1809, 0, 0.0645], ["I", "4i", 0.4295, 0, 0.6571]], "relaxed_in": "r²SCAN+rVV10", "starting_structure": "a guess, made by putting other elements into another crystal's structure, and relaxing or resizing it with learned potentials"}, "values": {"filled_shells": {"Ba 5p": {"electrons_per_atom": 6.0, "centre_eV": -10.58, "lower_mark_eV": -11.1, "upper_mark_eV": -10.0}, "Cd 4d": {"electrons_per_atom": 9.9, "centre_eV": -6.76, "lower_mark_eV": -6.8, "upper_mark_eV": -6.5}, "O 2p": {"electrons_per_atom": 5.4, "centre_eV": -0.78, "lower_mark_eV": -3.2, "upper_mark_eV": -0.1}, "I 5p": {"electrons_per_atom": 5.7, "centre_eV": -1.31, "lower_mark_eV": -2.5, "upper_mark_eV": -0.3}}, "shares_within_0.3_eV_of_the_valence_band_top_percent": {"O 2p": 61, "I 5p": 28, "Ba 5d": 4, "Cd 4d": 3, "the rest": 4}, "shares_within_0.3_eV_of_the_conduction_band_bottom_percent": {"O 2p": 12, "Ba 5d": 11, "I 5p": 3, "Cd 4d": 2, "the rest": 71}, "shares_of_the_highest_filled_state_percent": {"I 5p": 61, "O 2p": 28, "Cd 4d": 6, "Ba 5d": 3, "the rest": 2}, "shares_of_the_lowest_empty_state_percent": {"O 2p": 12, "Ba 5d": 3, "Cd 4d": 2, "I 5p": 1, "the rest": 82}}, "ground_state": {"method": "r²SCAN+rVV10", "program": "our DFT code", "energy_above_hull_meV_per_atom": 0, "magnetic_order": "none"}, "notes_on_the_results": {"notes": ["The highest energy at which Ba 5p holds most of the states is −10.06 eV, and the next band begins 3.20 eV above that.", "The rest of the states lies in shells that aren't named, such as most elements' outer s, or in no orbital, as between the atoms. At the conduction-band bottom it is so large that the named shells are a poor description. Most metals' empty p shells aren't projected on, so their neighbours' counts and shares take in part of that weight."]}, "run_times": {"this_property": ["Our DFT code, r²SCAN+rVV10 single point with density of states, 2 runs (7 atoms, 7×7×7 k-mesh, 14×14×14 k-mesh for the density of states): 61 to 63 s each on 16 vCPUs (Intel Xeon).", "Of these, the runs added for the analysis of the shells (methods run: r²SCAN+rVV10) used 16 vCPU-minutes.", "Of these, the runs added for the analysis of the band edges (methods run: r²SCAN+rVV10) used 17 vCPU-minutes.", "A calculation may also rest on runs that weren't added for it."]}}